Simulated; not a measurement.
{"material": "amorphous Si₆₅Mg₃₅ oxynitride with 56% N", "family": "silicate glasses and oxynitrides", "design": {"base": "Si", "second": "Mg", "second_percent": 35, "third": null, "third_percent": 0, "fourth": null, "fourth_percent": 0, "nitrogen": 56}, "nominal_atomic_percent": {"Mg": 15.29, "N": 31.54, "O": 24.78, "Si": 28.4}, "method": "One cell of this glass, which learned potentials quenched from the melt and DFT then relaxed. One cell's values scatter about the glass's. Springs kept the hot anions from pairing. So fast a quench leaves more disorder than a real glass has, and the composition may really crystallise or unmix. VASP then calculated the cells in r²SCAN+rVV10 at one k-point, without spin. A cell counts as relaxed if no force is over 0.15 eV/Å. A learned potential proposes how the ions follow a strain or a field, and directions in which it slides are pinned. That can leave one cell's modulus a fifth too high. The moduli are Voigt's averages, an upper bound. Neighbours are counted within 1.32 times the cation's usual distance to its three nearest anions, and their means are over the cations. The mean bond length averages each kind of bond's median. The formation energy is from the elements' crystals and molecules, whose runs had their own cutoff and k-meshes, with no correction. The electrons' responses are plain r²SCAN's. The spectrum is of independent electrons on a finer mesh, with the empty bands raised by HSE06's shift. Tauc's line is fitted where α is 30,000 to 200,000 per cm, and no gap is given where it ends well below the cells' lowest transitions. The index is at 633 nm, from ε∞ in a finite field, with that spectrum's dispersion.", "check_against_measurements": {"summary": "Against measurements on dense films and bulk glasses of oxides and oxynitrides, this method's mean error, and its root-mean-square error in a change, were: density 1% low and 5% (45 cases); Young's modulus 18% low and 21% (29 cases); index 1% high and 3% (34 cases); dielectric constant κ 3% low and 37% (76 cases); Tauc gap 13% low and 23% (31 cases, and 1 with no value). Over amorphous materials of all sorts, they were 1% high and 2% for 50 bond lengths, and 1% high and 13% for 53 coordination numbers. No formation energy or thermal conductivity was compared.", "properties": {"density": {"bar": "met", "least_change_taken_as_resolved": "12%"}, "Young's modulus": {"bar": "missed, with an error in a change of 21% (23% among films), against a bar of 11% and 64% for predicting no change", "least_change_taken_as_resolved": "26%"}, "refractive index": {"bar": "missed, with an error in a change of 4.1% among films, against a bar of 3.5% and 19% for predicting no change", "least_change_taken_as_resolved": "7%"}, "dielectric constant κ": {"bar": "missed, with an error in a change of 37% (45% among films), against a bar of 15% and 90% for predicting no change", "least_change_taken_as_resolved": "57%"}, "Tauc gap": {"bar": "missed, with an error in a change of 23%, against a bar of 9% and 39% for predicting no change", "least_change_taken_as_resolved": "26%"}, "mean bond length": {"bar": "missed, with an error in a change of 2.7% among films, against a bar of 2% and 22% for predicting no change", "least_change_taken_as_resolved": "4%"}, "mean coordination number": {"bar": "missed, with an error in a change of 13% (15% among films), against a bar of 10% and 69% for predicting no change", "least_change_taken_as_resolved": "17%"}}}, "atoms_in_the_cell": {"Mg": 15, "N": 32, "O": 25, "Si": 29}, "density_g_per_cm3": 2.925, "youngs_modulus_gpa": 181.442, "mean_coordination": 4.205, "mean_bond_length_angstrom": 1.85, "formation_energy_ev_per_atom": -1.915, "bulk_modulus_gpa": 121.198, "shear_modulus_gpa": 72.548, "failures": [], "structure_from_the_learned_potential": {"cubic_cell_side_angstrom": 10.49, "positions_angstrom": {"Mg": [[7.535, 4.346, 6.02], [4.626, 0.934, 2.944], [0.107, 0.533, 4.642], [9.334, 3.064, 3.706], [1.787, 4.689, 10.28], [8.646, 0.738, 2.299], [3.623, 0.841, 5.516], [2.126, 1.677, 9.672], [0.115, 7.032, 0.489], [4.711, 4.241, 5.614], [9.765, 0.458, 10.216], [6.619, 2.093, 0.397], [4.678, 1.831, 8.295], [2.311, 8.072, 8.954], [6.287, 7.497, 5.066]], "N": [[9.256, 4.734, 5.114], [3.574, 4.571, 2.888], [8.513, 3.395, 7.7], [4.384, 8.731, 9.455], [3.107, 2.919, 5.292], [6.465, 7.622, 0.514], [5.375, 2.68, 1.975], [6.805, 5.215, 2.163], [2.68, 2.259, 2.397], [6.144, 10.437, 0.58], [5.11, 0.172, 7.133], [5.595, 7.789, 3.197], [8.289, 7.448, 4.984], [5.015, 6.03, 8.98], [9.55, 4.362, 2.102], [10.205, 6.602, 6.773], [9.513, 0.668, 8.236], [0.982, 4.007, 4.01], [4.323, 6.495, 1.102], [7.618, 5.907, 8.183], [3.582, 3.792, 10.432], [0.699, 2.95, 0.329], [2.916, 7.35, 3.26], [0.174, 6.616, 3.756], [10.003, 2.196, 5.696], [1.457, 5.717, 1.53], [4.083, 3.859, 7.595], [1.228, 0.433, 0.649], [1.18, 4.249, 6.942], [8.458, 4.385, 10.395], [3.623, 9.559, 1.559], [6.137, 3.397, 9.275]], "O": [[6.892, 9.542, 5.334], [5.835, 8.006, 7.3], [8.892, 6.843, 1.206], [8.708, 1.874, 0.608], [1.796, 0.179, 5.694], [0.913, 9.141, 7.778], [2.094, 6.136, 8.655], [8.673, 9.634, 0.831], [10.217, 6.061, 9.116], [2.482, 1.854, 7.797], [8.968, 10.047, 3.755], [1.096, 9.142, 2.753], [7.539, 1.325, 6.411], [3.233, 8.717, 7.128], [8.947, 8.394, 8.405], [7.701, 2.465, 2.943], [6.251, 3.924, 4.52], [9.557, 9.625, 6.054], [1.417, 8.192, 5.304], [1.492, 8.347, 0.201], [5.857, 5.779, 6.202], [3.942, 0.877, 9.9], [3.926, 9.827, 4.104], [0.002, 1.583, 2.799], [5.456, 1.25, 4.743]], "Si": [[9.555, 3.316, 0.645], [4.099, 8.61, 3.067], [0.415, 5.182, 2.818], [1.855, 9.496, 1.302], [2.552, 3.425, 3.776], [6.061, 6.406, 7.689], [1.363, 7.822, 3.733], [4.971, 7.22, 10.191], [1.846, 9.258, 6.4], [8.959, 1.889, 7.095], [1.154, 1.828, 1.641], [0.818, 5.716, 7.746], [5.89, 6.684, 1.961], [3.886, 3.382, 1.58], [7.18, 9.139, 0.652], [8.442, 9.103, 4.932], [6.286, 0.487, 5.88], [4.728, 9.146, 7.746], [9.78, 9.629, 7.663], [9.087, 6.774, 8.091], [4.662, 4.299, 9.162], [3.035, 6.045, 2.156], [0.12, 3.791, 5.616], [2.635, 3.233, 6.953], [4.521, 10.067, 0.16], [7.662, 4.157, 8.897], [9.582, 6.399, 5.119], [8.326, 5.373, 1.342], [6.484, 3.565, 2.965]]}}, "structure_relaxed_by_dft": {"cubic_cell_side_angstrom": 10.479, "positions_angstrom": {"Mg": [[7.529, 4.34, 6.007], [4.646, 0.924, 2.943], [0.095, 0.528, 4.624], [9.322, 3.054, 3.707], [1.769, 4.687, 10.282], [8.621, 0.737, 2.281], [3.611, 0.843, 5.501], [2.154, 1.696, 9.68], [0.107, 7.044, 0.502], [4.714, 4.217, 5.605], [9.775, 0.474, 10.199], [6.612, 2.078, 0.386], [4.678, 1.835, 8.292], [2.313, 8.065, 8.944], [6.265, 7.482, 5.06]], "N": [[9.246, 4.73, 5.103], [3.572, 4.562, 2.884], [8.498, 3.393, 7.686], [4.391, 8.732, 9.45], [3.098, 2.912, 5.29], [6.468, 7.598, 0.501], [5.37, 2.668, 1.96], [6.792, 5.199, 2.161], [2.674, 2.257, 2.399], [6.165, 10.412, 0.602], [5.114, 0.179, 7.134], [5.6, 7.793, 3.181], [8.267, 7.438, 4.979], [4.993, 6.026, 8.958], [9.534, 4.359, 2.103], [10.189, 6.598, 6.768], [9.501, 0.671, 8.222], [0.977, 4.005, 4.007], [4.318, 6.482, 1.095], [7.603, 5.905, 8.176], [3.562, 3.777, 10.415], [0.695, 2.948, 0.335], [2.917, 7.346, 3.255], [0.174, 6.617, 3.757], [9.985, 2.191, 5.683], [1.451, 5.716, 1.537], [4.086, 3.839, 7.586], [1.239, 0.438, 0.648], [1.177, 4.247, 6.938], [8.452, 4.392, 10.383], [3.623, 9.56, 1.567], [6.129, 3.402, 9.276]], "O": [[6.869, 9.531, 5.324], [5.828, 8.0, 7.282], [8.881, 6.843, 1.242], [8.695, 1.873, 0.595], [1.786, 0.178, 5.677], [0.906, 9.131, 7.771], [2.095, 6.131, 8.644], [8.7, 9.615, 0.811], [10.204, 6.072, 9.116], [2.474, 1.844, 7.795], [8.938, 10.038, 3.737], [1.105, 9.146, 2.761], [7.54, 1.321, 6.395], [3.232, 8.718, 7.128], [8.92, 8.393, 8.396], [7.693, 2.445, 2.935], [6.251, 3.909, 4.513], [9.543, 9.606, 6.037], [1.425, 8.171, 5.31], [1.504, 8.339, 0.201], [5.841, 5.766, 6.19], [3.966, 0.884, 9.905], [3.929, 9.821, 4.114], [10.473, 1.582, 2.796], [5.446, 1.263, 4.741]], "Si": [[9.541, 3.317, 0.647], [4.1, 8.605, 3.07], [0.406, 5.184, 2.821], [1.862, 9.492, 1.305], [2.546, 3.422, 3.773], [6.046, 6.399, 7.675], [1.366, 7.816, 3.733], [4.969, 7.207, 10.177], [1.844, 9.25, 6.394], [8.956, 1.89, 7.082], [1.151, 1.826, 1.645], [0.811, 5.715, 7.74], [5.887, 6.673, 1.955], [3.881, 3.371, 1.575], [7.204, 9.107, 0.648], [8.417, 9.091, 4.917], [6.278, 0.491, 5.875], [4.731, 9.143, 7.744], [9.761, 9.62, 7.647], [9.069, 6.771, 8.079], [4.65, 4.296, 9.155], [3.035, 6.037, 2.156], [0.117, 3.787, 5.613], [2.628, 3.226, 6.948], [4.537, 10.055, 0.174], [7.652, 4.157, 8.888], [9.566, 6.395, 5.111], [8.312, 5.367, 1.346], [6.476, 3.552, 2.953]]}}, "run_times": ["melt and quench on the learned potential PET-MAD-S 1.6 (with VASP's single points, to correct its pressure), 6 runs (96 to 101 atoms): 7,048 to 7,451 s each on 4 vCPUs (AMD EPYC).", "r²SCAN+rVV10 relaxation in VASP, 6 runs (96 to 101 atoms): 152 to 350 s each on 16 vCPUs (AMD EPYC, Intel Xeon).", "r²SCAN response to a field in VASP, 4 runs (96 to 101 atoms): 487 to 848 s each on 16 vCPUs (AMD EPYC, Intel Xeon).", "r²SCAN+rVV10 force constants in VASP, 4 runs (96 to 101 atoms): 310 to 475 s each on 16 vCPUs (AMD EPYC, Intel Xeon).", "r²SCAN+rVV10 elastic constants in VASP, 6 runs (96 to 101 atoms): 675 to 917 s each on 16 vCPUs (AMD EPYC).", "HSE06 levels in VASP, 4 runs (96 to 101 atoms): 92 to 132 s each on 16 vCPUs (AMD EPYC).", "r²SCAN optical spectrum in VASP, 4 runs (96 to 101 atoms): 330 to 480 s each on 16 vCPUs (AMD EPYC)."]}